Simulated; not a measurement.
{"material": "amorphous Al₇₁Na₂₉ oxide", "family": "silicate glasses and oxynitrides", "design": {"base": "Al", "second": "Na", "second_percent": 29, "third": null, "third_percent": 0, "fourth": null, "fourth_percent": 0, "nitrogen": 0}, "nominal_atomic_percent": {"Al": 32.13, "Na": 13.12, "O": 54.75}, "method": "One cell of this glass, which learned potentials quenched from the melt and DFT then relaxed. One cell's values scatter about the glass's. Springs kept the hot anions from pairing. So fast a quench leaves more disorder than a real glass has, and the composition may really crystallise or unmix. VASP then calculated the cells in r²SCAN+rVV10 at one k-point, without spin. A cell counts as relaxed if no force is over 0.15 eV/Å. A learned potential proposes how the ions follow a strain or a field, and directions in which it slides are pinned. That can leave one cell's modulus a fifth too high. The moduli are Voigt's averages, an upper bound. Neighbours are counted within 1.32 times the cation's usual distance to its three nearest anions, and their means are over the cations. The mean bond length averages each kind of bond's median. The formation energy is from the elements' crystals and molecules, whose runs had their own cutoff and k-meshes, with no correction. The electrons' responses are plain r²SCAN's. The spectrum is of independent electrons on a finer mesh, with the empty bands raised by HSE06's shift. Tauc's line is fitted where α is 30,000 to 200,000 per cm, and no gap is given where it ends well below the cells' lowest transitions. The index is at 633 nm, from ε∞ in a finite field, with that spectrum's dispersion.", "check_against_measurements": {"summary": "Against measurements on dense films and bulk glasses of oxides and oxynitrides, this method's mean error, and its root-mean-square error in a change, were: density 1% low and 5% (45 cases); Young's modulus 18% low and 21% (29 cases); index 1% high and 3% (34 cases); dielectric constant κ 3% low and 37% (76 cases); Tauc gap 13% low and 23% (31 cases, and 1 with no value). Over amorphous materials of all sorts, they were 1% high and 2% for 50 bond lengths, and 1% high and 13% for 53 coordination numbers. No formation energy or thermal conductivity was compared.", "properties": {"density": {"bar": "met", "least_change_taken_as_resolved": "12%"}, "Young's modulus": {"bar": "missed, with an error in a change of 21% (23% among films), against a bar of 11% and 64% for predicting no change", "least_change_taken_as_resolved": "26%"}, "refractive index": {"bar": "missed, with an error in a change of 4.1% among films, against a bar of 3.5% and 19% for predicting no change", "least_change_taken_as_resolved": "7%"}, "dielectric constant κ": {"bar": "missed, with an error in a change of 37% (45% among films), against a bar of 15% and 90% for predicting no change", "least_change_taken_as_resolved": "57%"}, "Tauc gap": {"bar": "missed, with an error in a change of 23%, against a bar of 9% and 39% for predicting no change", "least_change_taken_as_resolved": "26%"}, "mean bond length": {"bar": "missed, with an error in a change of 2.7% among films, against a bar of 2% and 22% for predicting no change", "least_change_taken_as_resolved": "4%"}, "mean coordination number": {"bar": "missed, with an error in a change of 13% (15% among films), against a bar of 10% and 69% for predicting no change", "least_change_taken_as_resolved": "17%"}}}, "atoms_in_the_cell": {"Al": 33, "Na": 13, "O": 56}, "density_g_per_cm3": 2.775, "youngs_modulus_gpa": 107.598, "mean_coordination": 4.696, "mean_bond_length_angstrom": 2.009, "formation_energy_ev_per_atom": -3.005, "bulk_modulus_gpa": 86.153, "shear_modulus_gpa": 41.645, "failures": [], "structure_from_the_learned_potential": {"cubic_cell_side_angstrom": 10.774, "positions_angstrom": {"Al": [[1.235, 7.432, 3.483], [1.161, 9.617, 1.295], [2.677, 4.98, 5.319], [8.519, 7.891, 2.966], [3.348, 10.538, 10.481], [7.003, 0.058, 9.494], [7.784, 3.211, 10.243], [1.807, 1.182, 2.631], [6.359, 2.456, 6.49], [9.266, 9.22, 8.198], [6.833, 5.006, 7.562], [5.875, 7.693, 4.007], [7.51, 7.618, 6.252], [4.652, 6.912, 7.085], [1.143, 9.416, 8.923], [3.133, 9.615, 4.683], [9.712, 6.433, 7.777], [3.398, 7.772, 9.6], [10.525, 8.619, 5.255], [2.992, 2.845, 0.048], [4.139, 10.022, 7.793], [6.812, 5.158, 2.012], [5.167, 2.118, 9.251], [9.712, 0.073, 3.339], [0.002, 3.902, 9.679], [9.23, 1.65, 8.197], [9.398, 4.897, 1.484], [7.13, 9.898, 1.741], [5.136, 5.288, 9.977], [6.97, 1.897, 3.383], [10.043, 2.896, 3.941], [5.602, 4.473, 4.4], [0.127, 3.609, 6.731]], "Na": [[1.769, 7.6, 6.803], [3.837, 1.834, 5.129], [0.828, 0.6, 5.827], [1.628, 4.248, 2.656], [4.284, 7.252, 1.572], [7.463, 7.426, 10.538], [0.346, 7.174, 10.659], [9.605, 5.705, 4.637], [4.454, 10.395, 2.393], [9.66, 0.411, 0.268], [7.8, 0.07, 5.806], [2.566, 4.988, 8.413], [2.347, 1.966, 7.981]], "O": [[9.432, 7.644, 9.028], [6.472, 0.615, 2.311], [7.214, 9.735, 0.025], [5.999, 5.814, 0.616], [2.465, 2.553, 1.658], [2.507, 10.73, 1.206], [8.776, 9.632, 2.39], [3.626, 6.176, 10.156], [6.593, 8.377, 2.441], [10.514, 4.833, 8.099], [9.42, 2.658, 9.73], [3.282, 6.108, 6.503], [0.088, 9.665, 7.558], [7.959, 3.978, 1.015], [1.766, 5.91, 4.102], [9.859, 10.195, 4.942], [1.795, 3.856, 6.364], [7.119, 4.284, 9.092], [5.859, 5.973, 3.447], [9.753, 3.674, 5.467], [0.293, 0.091, 2.224], [1.748, 7.785, 9.012], [6.234, 1.628, 4.961], [5.486, 5.908, 8.262], [8.399, 6.294, 2.064], [5.798, 7.38, 5.888], [3.86, 1.39, 10.218], [7.765, 7.752, 4.545], [0.01, 2.024, 7.511], [0.739, 1.985, 3.871], [8.077, 6.146, 7.086], [1.553, 8.684, 4.804], [4.488, 3.648, 10.082], [6.398, 4.224, 6.028], [10.231, 7.699, 3.676], [6.553, 3.631, 3.124], [2.638, 10.407, 8.815], [1.525, 8.014, 1.874], [3.997, 8.955, 10.735], [4.944, 2.41, 7.541], [0.417, 9.646, 10.488], [4.223, 8.282, 8.068], [10.437, 5.079, 0.132], [10.335, 7.255, 6.354], [7.833, 1.96, 7.25], [2.833, 0.301, 3.779], [3.543, 10.332, 6.224], [1.646, 3.306, 9.762], [10.146, 4.225, 2.844], [8.74, 0.049, 8.902], [7.926, 9.027, 7.112], [4.321, 8.577, 3.91], [3.942, 4.07, 4.538], [6.77, 1.769, 10.033], [8.788, 1.63, 3.481], [5.499, 0.005, 8.602]]}}, "structure_relaxed_by_dft": {"cubic_cell_side_angstrom": 10.766, "positions_angstrom": {"Al": [[1.23, 7.429, 3.486], [1.149, 9.615, 1.297], [2.676, 4.978, 5.325], [8.514, 7.891, 2.965], [3.342, 10.537, 10.479], [7.005, 0.052, 9.476], [7.784, 3.204, 10.237], [1.809, 1.188, 2.621], [6.352, 2.438, 6.477], [9.257, 9.209, 8.198], [6.834, 4.997, 7.551], [5.869, 7.694, 4.007], [7.497, 7.615, 6.247], [4.645, 6.907, 7.085], [1.138, 9.408, 8.918], [3.125, 9.617, 4.685], [9.704, 6.418, 7.769], [3.399, 7.769, 9.606], [10.514, 8.621, 5.265], [3.001, 2.855, 0.043], [4.133, 10.015, 7.795], [6.81, 5.152, 2.012], [5.167, 2.102, 9.238], [9.696, 0.076, 3.334], [0.007, 3.901, 9.673], [9.228, 1.641, 8.184], [9.395, 4.904, 1.483], [7.118, 9.88, 1.725], [5.138, 5.282, 9.964], [6.955, 1.893, 3.366], [10.03, 2.9, 3.938], [5.604, 4.471, 4.397], [0.13, 3.599, 6.724]], "Na": [[1.763, 7.615, 6.808], [3.827, 1.839, 5.134], [0.835, 0.606, 5.803], [1.628, 4.223, 2.698], [4.328, 7.248, 1.559], [7.491, 7.404, 10.532], [0.336, 7.177, 10.66], [9.612, 5.705, 4.633], [4.437, 10.376, 2.384], [9.627, 0.389, 0.28], [7.783, 0.055, 5.778], [2.562, 4.989, 8.409], [2.343, 1.968, 7.969]], "O": [[9.421, 7.631, 9.021], [6.461, 0.609, 2.295], [7.228, 9.715, 0.011], [6.0, 5.803, 0.612], [2.471, 2.558, 1.655], [2.496, 10.727, 1.208], [8.763, 9.626, 2.386], [3.633, 6.171, 10.148], [6.579, 8.367, 2.434], [10.509, 4.822, 8.09], [9.42, 2.655, 9.716], [3.266, 6.112, 6.512], [0.089, 9.639, 7.543], [7.96, 3.978, 1.016], [1.755, 5.909, 4.117], [9.844, 10.193, 4.938], [1.802, 3.842, 6.363], [7.129, 4.272, 9.076], [5.868, 5.971, 3.451], [9.742, 3.677, 5.465], [0.287, 0.096, 2.227], [1.75, 7.779, 9.016], [6.217, 1.617, 4.945], [5.484, 5.896, 8.251], [8.393, 6.296, 2.069], [5.788, 7.367, 5.882], [3.854, 1.392, 10.206], [7.751, 7.78, 4.542], [0.015, 2.01, 7.494], [0.741, 2.001, 3.857], [8.072, 6.14, 7.071], [1.547, 8.684, 4.807], [4.496, 3.642, 10.064], [6.397, 4.208, 6.02], [10.218, 7.702, 3.679], [6.547, 3.627, 3.119], [2.636, 10.391, 8.817], [1.516, 8.012, 1.875], [4.0, 8.956, 10.737], [4.94, 2.406, 7.529], [0.407, 9.643, 10.48], [4.22, 8.274, 8.069], [10.432, 5.084, 0.127], [10.331, 7.24, 6.347], [7.823, 1.929, 7.237], [2.825, 0.308, 3.78], [3.519, 10.329, 6.232], [1.654, 3.313, 9.747], [10.135, 4.237, 2.85], [8.747, 0.047, 8.899], [7.91, 9.023, 7.117], [4.317, 8.58, 3.915], [3.942, 4.074, 4.537], [6.77, 1.76, 10.027], [8.774, 1.632, 3.473], [5.493, 0.011, 8.599]]}}, "run_times": ["melt and quench on the learned potential PET-MAD-S 1.6 (with VASP's single points, to correct its pressure), 6 runs (97 to 102 atoms): 6,674 to 14,205 s each on 4 vCPUs (AMD EPYC).", "r²SCAN+rVV10 relaxation in VASP, 6 runs (97 to 102 atoms): 423 to 806 s each on 16 vCPUs (AMD EPYC).", "r²SCAN response to a field in VASP, 4 runs (97 to 102 atoms): 580 to 1,418 s each on 16 vCPUs (AMD EPYC, Intel Xeon).", "r²SCAN+rVV10 force constants in VASP, 4 runs (97 to 102 atoms): 697 to 1,181 s each on 16 vCPUs (AMD EPYC, Intel Xeon).", "r²SCAN+rVV10 elastic constants in VASP, 6 runs (97 to 102 atoms): 1,290 to 1,958 s each on 16 vCPUs (AMD EPYC, Intel Xeon).", "HSE06 levels in VASP, 4 runs (97 to 102 atoms): 115 to 152 s each on 16 vCPUs (AMD EPYC, Intel Xeon).", "r²SCAN optical spectrum in VASP, 4 runs (97 to 102 atoms): 478 to 687 s each on 16 vCPUs (AMD EPYC)."]}